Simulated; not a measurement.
{"formula": "Mg5CdS6", "space_group": "C2/m", "property": "point defect", "of": {"defect": "In on Cd's site"}, "method": {"name": "HSE06 supercell at one k-point, with the atoms held where r²SCAN left them after a search in PBEsol, and corrected for its size", "program": "VASP 6.6.1, with our DFT code for the band gap and the permittivities, and pydefect 0.10.1 for the correction", "known_error": "Twenty donors' levels were 0.13 eV from measured ones on average, but the eight deeper than 0.1 eV were 0.3 off and the worst 1.2."}, "notes": ["Charges from +1 to −1 were calculated, in a supercell of 48 atoms whose images lie 9.8 Å apart. There, at one mean-value k-point, away from Γ, VASP relaxed eleven defect structures with PBEsol, and then, with r²SCAN, the best at each charge that the defect held. A relaxation stops, often at its first step in the second functional, once it is predicted to gain under 4 meV more in the first or 8 meV in the second, and that gain is counted. One that runs out of steps may have up to 50 meV left. The size correction (after Kumagai and Oba) uses a static permittivity of 16.6 to 16.9 by axis.", "Only the nearest neighbours are listed, so longer bonds may be left out.", "The remaining notes are on the crystal's structure and ground state.", "The gap in r²SCAN is typically 20 to 30% too narrow, by our tests."], "caution": "Some of these results are doubtful; see the notes after them.", "structure": {"cell": {"a": 6.436, "b": 11.143, "c": 6.434, "beta": 109.52}, "sites": [["Mg", "2a", 0, 0, 0], ["Mg", "4g", 0, 0.3349, 0], ["Mg", "4h", 0, 0.1674, 0.5], ["Cd", "2d", 0, 0.5, 0.5], ["S", "4i", 0.244, 0, 0.7561], ["S", "8j", 0.2448, 0.1704, 0.2466]], "relaxed_in": "r²SCAN", "starting_structure": "a calculated one from the Alexandria database"}, "values": {"host_band_gap_eV": 3.06, "stable_charges": null, "transition_levels": [{"charges": "+1/0", "above_valence_band_eV": null, "below_conduction_band_eV": null}, {"charges": "0/-1", "above_valence_band_eV": null, "below_conduction_band_eV": null}]}, "ground_state": {"method": "r²SCAN", "program": "our DFT code", "energy_above_hull_meV_per_atom": 26, "magnetic_order": "none"}, "notes_on_the_results": {"notes": ["VASP then ran HSE06 on four of the defect's structures and on the perfect cell, with the atoms held. Those are the states that were stable in r²SCAN or might become so, and the hybrid hasn't tested any other charge. The valence-band top is the perfect cell's highest level, moved by r²SCAN's step from its k-point to the true top, and the gap of 3.1 eV is HSE06's by our DFT code.", "As the Fermi level rises through the gap, the defect's charge seems to go from +1 to 0, then −1. (+1/0) isn't settled: at a charge of 0, the study in r²SCAN, with self-interaction taken out, traps its electron, and the hybrid binds it less than that study does, and by under 0.6 eV if at all, on a structure from that study. Whatever that state's energy, the charges +1 and −1 cross 2.52 eV above the valence-band top and 0.54 eV below the conduction-band bottom, so the donor level is at least that deep. (0/−1) isn't settled: at a charge of 0, the study in r²SCAN, with self-interaction taken out, traps its electron, and the hybrid binds it less than that study does, and by under 0.6 eV if at all, on a structure from that study. The charge of −1 may not be stable at all, since the state at a charge of 0 may lie lower.", "Counting from the valence-band top, the study from r²SCAN's energies, in the same gap, has (+1/0) at 2.19 eV; (0/−1) unsettled at 3.03 eV. That study's energy at a charge of 0 isn't plain r²SCAN's, whose self-interaction tends to spread a carrier. The trapped electron's energy is taken from its orbital, as calculated in the same structure without that carrier. Not all of that study's levels are settled.", "At a charge of +1, it has 6 S at 2.62 Å, where Cd had 6 S at 2.68 Å. At a charge of −1, it has 6 S at 2.84 Å, where Cd had 6 S at 2.68 Å.", "With self-interaction taken out, the study in r²SCAN traps an electron 0.87 eV from the conduction-band bottom, at a charge of 0. Methods can differ by half an eV or more on such a carrier, even on one structure.", "These further numbers aren't settled. A state at a charge of 0 isn't counted, since a carrier is bound less than in r²SCAN with its self-interaction taken out. If it is counted, then by HSE06's own states, at +1, 0 and −1, (+1/0) lies 0.55 eV below the conduction-band bottom, and (0/−1) lies 0.54 eV below the conduction-band bottom.", "HSE06 often makes so wide a gap too narrow, by a few tenths of an eV or, in the widest, by over 2 eV, so levels may lie further from one edge or both than is given, and one just inside the true gap may be missed."]}, "run_times": {"this_property": ["Our DFT code, r²SCAN single point (12 atoms, 36 k-points): 10 s on 4 vCPUs (AMD EPYC).", "Our DFT code, HSE06 single point with band energies (12 atoms, 36 k-points, bands at 3 k-points): 44 s on 16 vCPUs (AMD EPYC).", "Our DFT code, r²SCAN single point with band energies (12 atoms, 100 k-points, bands at 4 k-points): 17 s on 4 vCPUs (AMD EPYC).", "Our DFT code, r²SCAN DFPT Γ-point phonons, permittivity and Born charges with their ground state (12 atoms, 80 k-points, further k-points of its own for the field's response): 46 s on 16 vCPUs (AMD EPYC).", "pydefect, finite-size charge corrections, 16 runs: 2 to 3 s each on 4 vCPUs (AMD EPYC), summing to 42 s.", "Its runs, timed or not, include those on the perfect crystal, and the semilocal search for the defect's structures."]}}